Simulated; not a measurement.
{"film": "amorphous In–Ga–Zn oxide (In:Ga:Zn = 2:1:2)", "defect": "one added H", "method": "Plane-wave PAW DFT in VASP 6.6.1, with the potentials In_d, Ga_d_GW, Zn, O and H, at 450 eV, in a periodic amorphous cell of about 72 metal atoms, made self-consistent at the one k-point (¼, ¼, ¼). Each run begins with a rough one in PBEsol, which in a charged cell gives a BRMIX warning, as it starts from neutral atoms. Every run is a single point at a structure that r²SCAN relaxed in our DFT code, in a cell that a learned potential had quenched. A defect's structure is a minimum from a search about one site. It needn't be the lowest there, nor its charge the stable one. The cell has one defect for about 100 O, and a uniform background cancels any charge. Its O are matched to the perfect film's by the least movement, which also names any vacant site, and a distance from the defect is from the nearest of that site and its H. r²SCAN and LAK are meta-GGAs, and HSE06 is a screened hybrid. A shift is a core electron's binding energy, as XPS sees it, less its element's mean in the perfect cell. An initial-state shift has no hole, and is that of the depth of r²SCAN's 1s level, for the metals too. A shift with the hole comes from the cost in total energy of taking an electron from one atom's O 1s, In 3d, Ga 2p or Zn 2p shell and out of the cell, while the valence electrons relax, without spin, and the atoms and the other core electrons are held. That cost less the 1s level's depth is set against its mean over eight O, or two atoms of that metal, drawn at random from the perfect cell, and the difference is added to the initial-state shift. A defect's cell is aligned with the perfect one on the levels of the half of the atoms that lie furthest from the defect. The atoms described are any hydroxyl's O, the nearest metal to any H on metal and, where electrons are trapped, the nearby metal or pair of metals whose spheres gain most s electrons in r²SCAN. Beside an H, those must also match the metals that hold the electrons in our DFT code. If that leaves no O or no metal, the most changed one is added, which is that within 4 Å whose 1s level the defect moves most, up or down. In, Ga and Zn count as bonded to O within 2.65, 2.35 and 2.5 Å, and to H within 2.45, 2.2 and 2.25, and H to O within 1.3.", "film's_making": "The film is modelled by 7 cubic, periodic and stoichiometric cells of 161 atoms, with no surface and no hydrogen of their own. A learned potential cooled each from a melt, at 10 K/ps from 1,900 to 700 K, at no pressure. 1 more of this film's cells was dropped for beginning to crystallise. r²SCAN relaxed the cells to zero pressure, though a cube keeps a shear stress of about 1 GPa, and aged them: it put a vacancy (neutral, and +2) or a proton at each O, or a hydride beside each metal atom, relaxed, undid that and relaxed again, and kept any form that was over 0.04 eV lower with no O–O or metal–metal bond. A wider search can still find lower ones. A sputtered or ALD film isn't made so, and its structure may differ.", "known_errors": "An initial-state shift can have the wrong sign beside a defect: in our first 450 or so defects, r²SCAN's hole added 0.4 to 1.0 eV at a hydroxyl, and took 0.3 to 1.0 eV from a metal with trapped electrons, 0.2 ± 0.1 from a hydride's metal and 0.1 ± 0.2 from an O beside a vacancy. Beside a charged defect that was alone, with no free carriers, the shifts would be roughly 0.2 eV higher for each positive charge and lower for each negative one, which can be 100% of them, and that isn't added. The few drawn atoms leave the zero of the shifts with a hole unsure by about 0.04 eV, or 8% of a shift of 0.5 eV. In five defects' cells, a cutoff of 600 eV or four k-points moved r²SCAN's shifts by at most 0.01 eV, or 2% of their mean size. Between gases, such shifts were within about 5% of those of PySCF with all electrons, though each metal had only two or three gases. No larger cell was tried, and no second code has repeated a film.", "lab_check": "Against hydroxyls' measured O 1s shifts in eight crystalline hydroxides and oxyhydroxides, r²SCAN's were 14% (0.16 eV) off on average, mostly too small, which passes our bar of 25%. LAK's and HSE06's were 12% off. In amorphous InGaZnO₄, ZnGa₂O₄ and ZnAl₂O₄, seven separations of O 1s from a metal's line, less the same in that metal's own oxide, were 92% (0.23 eV) off in r²SCAN, which misses that bar, though the sources themselves scatter by 0.1 to 0.3 eV. The shifts of metal–metal bonds in GaSe and InSe had the right sign and were 33% too small, but are too few for a test. No shift at a vacancy or a hydride was checked.", "series": "XPS shifts: added H atoms in amorphous In–Ga–Zn oxide (In:Ga:Zn = 2:1:2)", "cell": {"name": "cell 7, site 105", "atoms_with_no_defect": "In28 Ga14 Zn28 O91", "side_Å": 12.69, "film's_density_g/cm³": 6.03}, "charge": "−1", "hydrogen_is": "H on metal", "atoms_within_4_Å_of_the_defect_or_described_below,_by_their_numbers_in_this_cell,_xyz_in_Å": "H 161: 0.00 0.00 0.00; In 27: 0.04 0.67 1.68; Zn 59: -0.46 1.12 -1.46; O 128: -2.00 -0.35 -1.51; O 76: 1.30 1.75 -1.43; Ga 38: -2.70 0.44 0.06; O 153: -2.09 0.19 1.78; Zn 42: -0.99 -2.00 -1.72; O 81: -1.94 2.13 -0.45; O 152: 0.01 -2.94 -0.45; O 78: 1.86 1.70 1.61; O 98: 1.03 -0.65 3.01; In 9: -0.15 -3.24 1.55; Ga 33: 2.61 0.99 -2.43; In 11: 2.21 3.05 -0.04; O 105: 0.11 -1.85 -3.36; O 82: -0.80 2.03 -3.19; O 77: -0.59 2.11 3.19; O 126: 3.26 -0.79 -2.07", "about_this_form": ["This form came from a search for H on metal, which usually isn't the lowest at this charge: in r²SCAN a hydroxyl beside a metal–metal bond is often lower.", "The film doesn't go back once this defect is undone, so its changes include a lasting rearrangement."], "atoms": [{"line": "O 1s of atom 82", "is": "the most changed O within 4 Å", "neighbours_(and_how_many_O_each_metal_has)": "Zn at 1.98 Å (4 O), Zn at 2.02 Å (5 O), In at 2.11 Å (6 O), In at 2.22 Å (6 O)", "from_the_defect_Å": 3.86, "in_the_perfect_film": "Zn at 1.90 Å (4 O), Zn at 2.12 Å (4 O), In at 2.16 Å (6 O), In at 2.19 Å (6 O)", "moved_from_there_Å": 0.31, "initial-state_shift_in_r²SCAN_eV": -0.53, "of_which_the_change_from_the_perfect_film_eV": -0.23, "shift_with_the_hole_eV": {"r²SCAN": -0.61, "LAK": -0.64, "HSE06": -0.65}}, {"line": "In 3d of atom 27", "is": "the nearest metal to an H on metal", "neighbours": "O at 2.09, 2.12, 2.18 and 2.18 Å; H at 1.81 Å; nearest metal Zn at 2.87 Å", "from_the_defect_Å": 1.81, "in_the_perfect_film": "O at 2.03, 2.10, 2.11, 2.22 and 2.24 Å; nearest metal Zn at 2.85 Å", "moved_from_there_Å": 0.33, "initial-state_shift_in_r²SCAN_eV": 0.21, "of_which_the_change_from_the_perfect_film_eV": 0.06, "shift_with_the_hole_eV": {"r²SCAN": 0.09, "LAK": 0.06, "HSE06": 0.09}}], "other_atoms_within_4_Å": {"columns": "the atom (and its neighbours), its distance from the defect in Å, its initial-state shift in r²SCAN, and the change in that from the perfect film, in eV", "rows": ["Zn 59 (4 O and 1 H, was 4 O) 1.90 0.35 0.34", "O 128 (InGaZn2) 2.53 0.38 0.00", "O 76 (InGaZn) 2.61 -0.55 -0.13", "Ga 38 (4 O) 2.74 0.06 -0.02", "O 153 (In3Ga) 2.75 0.18 0.12", "Zn 42 (4 O) 2.82 0.07 0.14", "O 81 (InGaZn2) 2.91 0.45 -0.04", "O 152 (InZn2) 2.98 0.17 -0.07", "O 78 (In3Zn) 2.99 -0.58 -0.04", "O 98 (InGaZn2) 3.24 0.18 0.12", "In 9 (4 O) 3.59 0.17 0.08", "Ga 33 (5 O) 3.70 -0.10 0.05", "In 11 (6 O) 3.76 -0.08 0.02", "O 105 (In2Zn2, was In2Zn) 3.84 -0.13 0.11", "O 77 (In3) 3.87 -0.18 0.15", "O 126 (In2GaZn) 3.94 0.50 0.01"]}, "initial-state_shifts_in_r²SCAN_of_the_cell's_91_O": {"mean_change_from_the_perfect_film_of_the_11_within_4_Å_eV": 0.0, "greatest_eV": {"here": 0.96, "at_the_same_sites_in_the_perfect_film": 0.9}, "number_over_+0.8_eV": {"here": 2, "at_the_same_sites_in_the_perfect_film": 1}}, "rough_addition_to_the_shifts_beside_the_defect_if_it_were_alone,_with_no_background_or_free_carriers,_as_a_point_charge_in_the_film's_calculated_static_permittivity_eV": -0.2, "mean_seconds_for_one_hole_on_16_vCPUs,_with_the_last_two_starting_from_r²SCAN's_orbitals": {"the start in PBEsol": 280, "r²SCAN": 452, "LAK": 568, "HSE06": 2866}, "run_times": ["r²SCAN ground state, with core levels and field gradients, in VASP, 2 runs (161 to 162 atoms): 513 to 686 s each on 16 vCPUs (AMD EPYC).", "single points with a core hole in r²SCAN, then LAK, then HSE06, in VASP, 2 runs (162 atoms): 3,526 to 4,809 s each on 16 vCPUs (AMD EPYC).", "LAK ground state, with core levels and field gradients, in VASP (162 atoms): 916 s on 16 vCPUs (AMD EPYC).", "HSE06 ground state, with core levels and field gradients, in VASP (162 atoms): 2,784 s on 16 vCPUs (Intel Xeon)."]}